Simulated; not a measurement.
{"material": "amorphous Al₄₂Mg₂₄Hf₂₂Y₁₂ oxide", "family": "amorphous high-κ oxides", "design": {"base": "Al", "second": "Y", "second_percent": 12, "third": "Mg", "third_percent": 24, "fourth": "Hf", "fourth_percent": 22, "nitrogen": 0}, "nominal_atomic_percent": {"Al": 16.87, "Hf": 8.84, "Mg": 9.64, "O": 59.84, "Y": 4.82}, "method": "One cell of this glass, which learned potentials quenched from the melt and DFT then relaxed. One cell's values scatter about the glass's. Springs kept the hot anions from pairing. So fast a quench leaves more disorder than a real glass has, and the composition may really crystallise or unmix. VASP then calculated the cells in r²SCAN+rVV10 at one k-point, without spin. A learned potential proposes how the ions follow a strain or a field, and directions in which it slides are pinned. That can leave one cell's modulus a fifth too high. The moduli are Voigt's averages, an upper bound. Neighbours are counted within 1.32 times the cation's usual distance to its three nearest anions, and their means are over the cations. The mean bond length averages each kind of bond's median. The formation energy is from the elements' crystals and molecules, with no correction. The electrons' responses are plain r²SCAN's. The spectrum is of independent electrons on a finer mesh, with the empty bands raised by HSE06's shift. Tauc's line is fitted where α is 30,000 to 200,000 per cm, and no gap is given where it ends well below the cells' lowest transitions. The index is at 633 nm, from ε∞ in a finite field, with that spectrum's dispersion.", "check_against_measurements": {"summary": "Against measurements on dense films and bulk glasses of oxides and oxynitrides, this method's mean error, and its root-mean-square error in a change, were: density 1% low and 5% (45 cases); Young's modulus 18% low and 21% (29 cases); index 1% high and 3% (34 cases); dielectric constant κ 3% low and 37% (76 cases); Tauc gap 13% low and 23% (31 cases, and 1 with no value). Over amorphous materials of all sorts, they were 1% high and 2% for 50 bond lengths, and 1% high and 13% for 53 coordination numbers. No formation energy or thermal conductivity was compared.", "properties": {"density": {"bar": "met", "least_change_taken_as_resolved": "12%"}, "Young's modulus": {"bar": "missed, with an error in a change of 21% (23% among films), against a bar of 11% and 64% for predicting no change", "least_change_taken_as_resolved": "26%"}, "refractive index": {"bar": "missed, with an error in a change of 4.1% among films, against a bar of 3.5% and 19% for predicting no change", "least_change_taken_as_resolved": "7%"}, "dielectric constant κ": {"bar": "missed, with an error in a change of 37% (45% among films), against a bar of 15% and 90% for predicting no change", "least_change_taken_as_resolved": "57%"}, "Tauc gap": {"bar": "missed, with an error in a change of 23%, against a bar of 9% and 39% for predicting no change", "least_change_taken_as_resolved": "26%"}, "mean bond length": {"bar": "missed, with an error in a change of 2.7% among films, against a bar of 2% and 22% for predicting no change", "least_change_taken_as_resolved": "4%"}, "mean coordination number": {"bar": "missed, with an error in a change of 13% (15% among films), against a bar of 10% and 69% for predicting no change", "least_change_taken_as_resolved": "17%"}}}, "atoms_in_the_cell": {"Al": 17, "Hf": 9, "Mg": 10, "O": 61, "Y": 5}, "density_g_per_cm3": 5.245, "youngs_modulus_gpa": 140.138, "mean_coordination": 5.293, "mean_bond_length_angstrom": 2.01, "formation_energy_ev_per_atom": -3.383, "static_dielectric_constant": 13.264, "refractive_index": 1.834, "tauc_gap_ev": 5.898, "bulk_modulus_gpa": 106.462, "shear_modulus_gpa": 54.715, "electronic_dielectric_constant": 3.293, "hse06_gap_between_levels_at_gamma_ev": 5.415, "failures": [], "structure_from_the_learned_potential": {"cubic_cell_side_angstrom": 10.582, "positions_angstrom": {"Al": [[9.617, 7.855, 3.501], [5.179, 6.2, 7.358], [1.063, 1.789, 8.702], [2.803, 10.14, 8.544], [7.343, 0.415, 7.27], [7.939, 9.13, 5.619], [6.996, 7.915, 8.373], [1.954, 8.956, 3.353], [6.772, 5.422, 1.943], [8.15, 6.074, 5.646], [5.121, 0.329, 3.189], [5.203, 4.92, 5.14], [8.823, 7.856, 0.537], [7.75, 5.574, 9.751], [1.452, 3.408, 0.843], [9.864, 1.077, 6.305], [4.329, 7.614, 9.563]], "Hf": [[10.322, 6.013, 8.205], [0.323, 0.31, 0.658], [5.689, 2.793, 0.415], [4.519, 8.796, 5.827], [9.781, 4.884, 2.868], [6.246, 10.075, 10.436], [2.449, 0.962, 5.727], [3.59, 3.017, 3.345], [3.895, 5.937, 2.165]], "Mg": [[2.208, 6.435, 4.68], [9.641, 9.138, 8.48], [8.114, 10.481, 2.506], [4.57, 1.47, 8.155], [9.111, 3.107, 10.405], [0.392, 1.76, 3.354], [3.349, 0.438, 0.8], [2.187, 7.102, 7.921], [6.043, 8.443, 2.453], [1.064, 8.94, 6.065]], "O": [[1.563, 1.827, 1.669], [4.431, 1.854, 1.84], [5.99, 8.013, 10.022], [10.114, 1.485, 9.815], [1.432, 5.268, 7.2], [7.495, 9.716, 8.681], [6.762, 0.932, 3.345], [5.377, 3.429, 4.145], [0.216, 7.841, 7.502], [4.45, 2.894, 9.551], [5.157, 9.25, 3.99], [1.338, 10.448, 7.427], [1.521, 3.261, 9.684], [7.827, 4.216, 2.578], [2.678, 4.3, 1.757], [7.822, 6.257, 0.799], [5.329, 4.548, 1.393], [9.741, 3.208, 4.019], [1.963, 0.552, 9.822], [10.212, 9.083, 10.47], [10.382, 3.969, 1.196], [6.494, 9.973, 6.108], [4.896, 4.429, 6.896], [7.161, 3.87, 10.085], [8.739, 6.411, 4.021], [2.763, 7.661, 6.153], [8.22, 1.855, 6.2], [7.654, 9.039, 1.239], [1.986, 2.705, 4.57], [5.043, 9.959, 1.571], [3.86, 10.422, 7.023], [8.403, 9.072, 3.938], [6.727, 5.936, 8.305], [0.068, 2.305, 7.278], [4.467, 0.038, 9.596], [9.057, 10.121, 6.726], [9.135, 4.634, 9.094], [5.761, 6.592, 2.75], [2.581, 7.358, 2.899], [10.022, 7.311, 1.839], [8.639, 7.321, 9.288], [3.66, 7.021, 0.536], [2.62, 9.714, 4.782], [1.074, 6.265, 9.647], [2.73, 2.155, 7.46], [5.26, 6.68, 5.625], [7.007, 1.242, 0.424], [3.882, 6.181, 8.588], [7.889, 7.613, 6.53], [9.775, 0.705, 2.196], [9.351, 5.161, 6.548], [0.433, 0.714, 5.041], [2.787, 8.516, 9.209], [1.84, 9.705, 1.734], [3.626, 5.102, 4.134], [6.455, 1.713, 8.012], [3.979, 1.198, 4.297], [0.689, 5.38, 4.072], [0.514, 8.353, 4.242], [5.283, 8.04, 7.702], [7.05, 4.701, 5.515]], "Y": [[3.065, 4.157, 8.425], [7.285, 3.672, 7.57], [0.485, 3.938, 5.74], [7.467, 2.749, 4.202], [1.508, 7.69, 0.567]]}}, "structure_relaxed_by_dft": {"cubic_cell_side_angstrom": 10.568, "positions_angstrom": {"Al": [[9.608, 7.838, 3.499], [5.162, 6.192, 7.352], [1.061, 1.786, 8.682], [2.801, 10.131, 8.53], [7.341, 0.419, 7.262], [7.929, 9.116, 5.612], [6.99, 7.898, 8.356], [1.954, 8.95, 3.356], [6.754, 5.399, 1.934], [8.127, 6.068, 5.639], [5.106, 0.331, 3.182], [5.19, 4.911, 5.134], [8.818, 7.846, 0.54], [7.745, 5.572, 9.747], [1.447, 3.411, 0.829], [9.86, 1.065, 6.293], [4.325, 7.617, 9.546]], "Hf": [[10.306, 5.995, 8.185], [0.324, 0.315, 0.651], [5.681, 2.781, 0.422], [4.52, 8.786, 5.821], [9.755, 4.886, 2.851], [6.248, 10.058, 10.416], [2.439, 0.968, 5.713], [3.58, 3.021, 3.332], [3.888, 5.933, 2.168]], "Mg": [[2.197, 6.429, 4.681], [9.643, 9.127, 8.473], [8.104, 10.472, 2.502], [4.578, 1.476, 8.145], [9.091, 3.099, 10.406], [0.391, 1.765, 3.344], [3.348, 0.432, 0.795], [2.177, 7.091, 7.92], [6.03, 8.427, 2.44], [1.072, 8.92, 6.062]], "O": [[1.559, 1.833, 1.656], [4.422, 1.834, 1.837], [5.989, 8.003, 10.013], [10.09, 1.479, 9.786], [1.43, 5.266, 7.175], [7.496, 9.7, 8.67], [6.749, 0.933, 3.339], [5.366, 3.412, 4.152], [0.214, 7.829, 7.49], [4.446, 2.901, 9.54], [5.152, 9.236, 3.98], [1.331, 10.432, 7.413], [1.516, 3.255, 9.66], [7.811, 4.193, 2.566], [2.665, 4.301, 1.752], [7.817, 6.251, 0.813], [5.301, 4.513, 1.431], [9.727, 3.21, 4.004], [1.956, 0.552, 9.806], [10.2, 9.066, 10.459], [10.367, 3.976, 1.178], [6.483, 9.953, 6.112], [4.873, 4.428, 6.886], [7.145, 3.887, 10.11], [8.721, 6.401, 4.017], [2.761, 7.651, 6.157], [8.218, 1.839, 6.191], [7.648, 9.032, 1.232], [1.98, 2.707, 4.554], [5.036, 9.939, 1.561], [3.857, 10.409, 7.019], [8.401, 9.061, 3.936], [6.716, 5.932, 8.298], [0.077, 2.302, 7.256], [4.467, 0.042, 9.582], [9.051, 10.1, 6.717], [9.111, 4.614, 9.071], [5.755, 6.578, 2.744], [2.584, 7.356, 2.905], [10.015, 7.289, 1.839], [8.632, 7.3, 9.282], [3.667, 7.021, 0.538], [2.619, 9.699, 4.789], [1.074, 6.249, 9.634], [2.73, 2.142, 7.454], [5.256, 6.679, 5.617], [7.008, 1.241, 0.419], [3.87, 6.174, 8.585], [7.873, 7.603, 6.532], [9.76, 0.717, 2.186], [9.324, 5.143, 6.537], [0.434, 0.71, 5.022], [2.776, 8.509, 9.2], [1.832, 9.7, 1.734], [3.618, 5.094, 4.133], [6.465, 1.72, 8.014], [3.964, 1.195, 4.283], [0.682, 5.384, 4.051], [0.516, 8.342, 4.239], [5.267, 8.032, 7.708], [7.033, 4.693, 5.512]], "Y": [[3.061, 4.152, 8.405], [7.307, 3.682, 7.566], [0.478, 3.934, 5.713], [7.456, 2.74, 4.204], [1.516, 7.678, 0.568]]}}, "run_times": ["melt and quench on the learned potential PET-MAD-S 1.6, 6 runs (100 to 102 atoms): 4,485 to 7,613 s each on 4 vCPUs (AMD EPYC).", "r²SCAN+rVV10 relaxation in VASP, 6 runs (100 to 102 atoms): 205 to 399 s each on 16 vCPUs (AMD EPYC, Intel Xeon).", "r²SCAN response to a field in VASP, 4 runs (100 to 102 atoms): 962 to 1,558 s each on 16 vCPUs (AMD EPYC).", "r²SCAN+rVV10 force constants in VASP, 4 runs (100 to 102 atoms): 460 to 736 s each on 16 vCPUs (AMD EPYC, Intel Xeon).", "r²SCAN+rVV10 elastic constants in VASP, 6 runs (100 to 102 atoms): 675 to 1,078 s each on 16 vCPUs (AMD EPYC, Intel Xeon).", "HSE06 levels in VASP, 4 runs (100 to 102 atoms): 120 to 237 s each on 16 vCPUs (AMD EPYC, Intel Xeon).", "r²SCAN optical spectrum in VASP, 4 runs (100 to 102 atoms): 388 to 917 s each on 16 vCPUs (AMD EPYC, Intel Xeon)."]}